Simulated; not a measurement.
{"step": "AlH3(N(CH3)3)* → AlH2(N(CH3)3)* + H*", "face": "γ-TiAl(110)", "about": "Part of a network of reactions for the thermal atomic layer deposition of TiAl on itself. The slab was cut from the crystal at rev-vdW-DF2's lattice (a = 2.808, c = 4.064 Å), and is 8.4 Å thick, with its lowest 57% of atoms held and Al outermost. Its indices are those of the usual four-atom cell, whose a is √2 times that one. In rev-vdW-DF2 it had the lowest surface energy, by only 1 to 3%, of 8 endings of 5 low-index faces that aren't polar, each in its smallest cell, at chemical potentials midway between those of the film's equilibria with its two neighbouring solids. In rev-vdW-DF2's tests of this slab with Cl, CO and an adatom, a finer k-mesh than the energies' moved an energy of adsorption by up to 0.02 eV (1.3%), a wider cell (where the site was the same) by 0.02 eV (1.4%), and more held layers by 0.09 eV (6.0%), where the percentages are of those energies' mean size. The film is taken to be this form of the crystal, though it may grow in another, or be amorphous. The clean slab has no moment in rev-vdW-DF2, but r²SCAN+rVV10 has a magnetic state that is 5 meV an atom lower, which isn't used.", "method": "Plane-wave PAW DFT in our DFT code. rev-vdW-DF2 made the structures and vibrations, from starts that learned potentials proposed, and r²SCAN+rVV10, optB88-vdW and RPBE are single points on those structures. optB88-vdW is close kin to rev-vdW-DF2, so their agreement shows little, and RPBE has no dispersion, so it binds large fragments too weakly. A star marks what is adsorbed. Each fragment is alone in its cell on a clean face, where a film that grows is crowded and rough. Energies are electronic, with no zero-point energy unless they say so. The slab is Al48Ti36, with its lowest 48 atoms held, in a cell of 1.37 nm² by 27.5 Å, with a dipole correction. Its k-mesh is 2×2 shifted for structures and 3×3 for energies, which are extrapolated from a Gaussian smearing of 0.2 eV. Each energy had a search for lower electronic states. rev-vdW-DF2's also tested for a magnet, and the other methods have spin only where it found one. Wavenumbers are with the slab held still, so by the reduced mass the stretch of a bond to one of its atoms is too low, by up to about half where that atom is much the lighter. Reactants and products are each at their lowest found, and apart, from runs that aren't among those timed here. For a metal complex that any cycle doses, a whole silane, H2, O2, O3 and N2O, that is only among the forms in which it lands from the gas. Free molecules and solids were relaxed in rev-vdW-DF2 too, in cells and meshes of their own, and each method has one cutoff for them and the slab. Atoms count as bonded within 1.22 times the sum of their covalent radii plus 0.1 Å, and hollows of different stacking aren't told apart.", "search": "The learned potential PET-MAD began 18 scans and 40 guesses with the bonds half made, and refined the lowest, which it also tried at 24 other places. Another learned potential climbed from 32 copies of the lowest tops. DFT tried 1 of the lowest paths, and a lower one may exist. Moves between sites and conformers are taken to be faster than the step. One calculator jumped between all these structures, which is the likely cause of any warning on its trajectory's energy.", "known_errors": ["Against 15 barriers of small molecules on Ru, Rh, Ir and NiAl, derived from measurements (three are those of functionals that match molecular beams, one of them RPBE), the mean absolute error was 0.41 eV (46% of the mean size) in rev-vdW-DF2, 0.50 (55%) in r²SCAN+rVV10, 0.35 (39%) in optB88-vdW and 0.16 (18%) in RPBE. On average rev-vdW-DF2 put the 7 from the gas 0.56 eV (77%) too low, the 5 splittings on the surface 0.29 eV (31%) too low and the 3 recombinations 0.28 eV (22%) too high. In rev-vdW-DF2, 29 differences between them of over 0.2 eV (0.87 on average) were 58% off, and 86% had the right sign. So rev-vdW-DF2 missed our pass mark (0.2 eV and 25%, with differences under 50% off and 85% right in sign). RPBE met it. Trends between faces are barely tested. No measured case had a halogen, a precursor or a large ligand, or was on Mo or a silicide.", "In all 26 whole reactions that were checked against tabulated enthalpies (of metal halides, carbonyls and RuO₄), all four methods put the way from the gaseous precursor to the film too far uphill, by a mean 1.6 to 1.9 eV a molecule (47% to 57% of the mean size). Their spread doesn't show this error, and how it's shared among the steps is unknown.", "A random 162 steps were searched again on PET-MAD alone, about three times as hard and from another seed. In rev-vdW-DF2 its top was over 0.1 eV lower (about 14% of a typical barrier) in 24, and that much higher in 11. Only 10 of the lower ones were converged saddles that lead to the products, and those were at most 0.5 eV lower.", "As a test of the program alone, VASP made r²SCAN+rVV10 single points on the same structures for 1099 steps of smaller fragments without spin. Its barriers differed from our DFT code's by a mean 0.004 eV (0.6% of their mean size), and by at most 0.03."], "outcome": "The top is a saddle that was converged on DFT's forces, with a negative curvature along its mode. DFT relaxations from its two sides gave the structures before and after it. Those could stop at 0.05 eV/Å, so either may be a shelf and no true minimum.", "top_above_the_reactants_eV": {"rev-vdW-DF2": 0.22, "r²SCAN+rVV10": 0.23, "optB88-vdW": 0.28, "RPBE": 0.3, "range": "0.08 eV, 31% of their mean size (0.06 eV without RPBE)"}, "top_above_the_free_molecule_eV": {"rev-vdW-DF2": -1.68, "r²SCAN+rVV10": -1.94, "optB88-vdW": -1.55, "RPBE": -0.74, "range": "1.20 eV, 81% of their mean size (0.39 eV without RPBE)", "signs": "agree"}, "reaction_energy_eV": {"rev-vdW-DF2": -0.25, "r²SCAN+rVV10": -0.3, "optB88-vdW": -0.24, "RPBE": -0.29, "range": "0.06 eV, 22% of their mean size (0.06 eV without RPBE)", "signs": "agree"}, "rates": {"about": "By transition-state theory, at kT/h over the highest in free energy of the top and the two sides, with no tunnelling, diffusion or count of equivalent paths. Where two fragments meet, a constant is per site, and is to be multiplied by both coverages. The adsorbate's atoms vibrate harmonically on a rigid slab, with imaginary modes and those under 50 cm⁻¹ raised to that, which understates the entropy of what is loosely bound.", "°C": [200, 300, 400], "forward": {"rev-vdW-DF2_zero_point_change_to_the_top_eV": -0.07, "rev-vdW-DF2_prefactor_over_the_top_at_300_°C_per_s": "8.7e+12", "log10_rate_constant_per_s": {"rev-vdW-DF2": [11.3, 11.6, 11.8], "r²SCAN+rVV10": [11.2, 11.5, 11.8], "optB88-vdW": [10.7, 11.1, 11.4], "RPBE": [10.4, 10.9, 11.3], "range": [0.9, 0.7, 0.5], "range_without_RPBE": [0.6, 0.5, 0.4]}}, "backward": {"rev-vdW-DF2_zero_point_change_to_the_top_eV": -0.06, "rev-vdW-DF2_prefactor_over_the_top_at_300_°C_per_s": "1.1e+13", "log10_rate_constant_per_s": {"rev-vdW-DF2": [8.5, 9.4, 10.0], "r²SCAN+rVV10": [7.9, 8.9, 9.6], "optB88-vdW": [8.1, 9.0, 9.7], "RPBE": [7.4, 8.4, 9.1], "range": [1.1, 1.0, 0.9], "range_without_RPBE": [0.6, 0.5, 0.4]}}, "from_the_gas": {"about": "Of an ideal gas that is trapped at every collision, and then either leaves or takes this step, on 15 sites a nm².", "collisions_per_site_and_s_at_10_Pa": [8600.0, 7800.0, 7200.0], "log10_chance_per_collision": {"rev-vdW-DF2": [0.0, 0.0, 0.0], "r²SCAN+rVV10": [0.0, 0.0, 0.0], "optB88-vdW": [0.0, 0.0, 0.0], "RPBE": [0.0, 0.0, -0.1], "range": [0.0, 0.0, 0.1], "range_without_RPBE": [0.0, 0.0, 0.0]}}}, "in_rev-vdW-DF2": {"apart": {"AlH3(N(CH3)3)*": "Al to 4 Al and 1 Ti; H to 1 Al and 2 Ti; H to 1 Al (×2)", "AlH2(N(CH3)3)*": "Al to 4 Al and 1 Ti; H to 1 Al (×2)", "H*": "H to 1 Al and 2 Ti"}, "along_the_path": {"before": {"eV_against_the_top_on_the_structures_mesh": -0.04, "parting_Al1–H15_Å": 1.88, "bonded": "Al to 2 Al and 2 Ti; H to 1 Ti (×2); H to 1 Al"}, "top": {"eV_against_the_top_on_the_structures_mesh": 0.0, "parting_Al1–H15_Å": 2.28, "bonded": "Al to 2 Al and 2 Ti; H to 1 Al and 1 Ti; H to 1 Al; H to 1 Ti"}, "after": {"eV_against_the_top_on_the_structures_mesh": -0.28, "parting_Al1–H15_Å": 3.13, "bonded": "Al to 2 Al and 2 Ti; H to 1 Al and 2 Ti; H to 1 Al; H to 1 Ti"}}, "at_the_top": {"bonds_to_the_slab_Å": {"Al1–Al(s)": [2.56, 2.65], "Al1–Ti(s)": [2.66, 2.67], "H15–Al(s)": [1.85], "H15–Ti(s)": [1.9], "H16–Al(s)": [1.75], "H17–Ti(s)": [1.89]}, "own_bonds_Å": {"Al1–N6": 2.07, "C2–N6": 1.49, "N6–C7": 1.49, "N6–C11": 1.49, "Al1–H16": 1.81, "Al1–H17": 1.84}, "bader_charge_e": -1.54, "bader_charges_e": {"Al1": 0.86, "C2": 0.27, "N6": -1.13, "C7": 0.27, "C11": 0.28}, "work_function_eV": {"clean": 4.29, "with_it": 2.9}, "d_band_centre_of_the_bonded_atoms_when_clean_eV": 1.13, "largest_move_of_a_slab_atom_Å": 0.46, "wavenumbers_cm-1": "478i 40 56 71 135 140 195 236 252 292 305 309 365 412 414 436 500 640 793 839 879 974 975 1033 1054 1080 1083 1194 1212 1220 1224 1226 1355 1386 1389 1422 1426 1430 1436 1449 1452 1463 2920 2928 2931 3003 3006 3010 3029 3037 3043", "structure_Å": "Al1 0.00 0.00 1.14; C2 -0.03 -1.33 3.69; H3 -1.11 -1.37 3.53; H4 0.19 -1.39 4.77; H5 0.44 -2.18 3.17; N6 0.51 -0.06 3.14; C7 1.98 -0.01 3.38; H8 2.18 -0.05 4.46; H9 2.46 -0.86 2.88; H10 2.39 0.92 2.96; C11 -0.13 1.10 3.82; H12 0.09 1.07 4.90; H13 0.27 2.03 3.39; H14 -1.21 1.07 3.65; H15 -0.44 -2.13 0.47; H16 -1.70 -0.02 1.76; H17 -0.38 1.75 0.71; Ti(s) 0.03 -1.34 -1.18; Ti(s) 0.03 1.43 -1.10; Al(s) 2.37 0.03 -0.05; Al(s) -2.35 0.04 0.14; Al(s) -2.10 -2.77 -0.03"}}, "run_times": ["a search for a fragment's poses with the learned potential PET-MAD (101 atoms): 606 s on 16 vCPUs (AMD EPYC).", "a search for a step's saddles with the learned potential PET-MAD (101 atoms): 1,276 s on 16 vCPUs (AMD EPYC).", "rev-vdW-DF2 search for a saddle and its ends in our DFT code, with the learned potential PET-MAD choosing the steps (101 atoms): 531 s on 16 vCPUs (AMD EPYC).", "rev-vdW-DF2 relaxation of a slab in our DFT code (84 atoms): 24 s on 16 vCPUs (AMD EPYC).", "rev-vdW-DF2 single point on a slab in our DFT code, with a search for lower electronic states, 3 runs (84 to 101 atoms): 22 to 315 s each on 16 vCPUs (AMD EPYC).", "r²SCAN+rVV10 single point on a slab in our DFT code, with a search for lower electronic states, 2 runs (84 to 101 atoms): 122 to 153 s each on 16 vCPUs (AMD EPYC).", "optB88-vdW single point on a slab in our DFT code, with a search for lower electronic states, 2 runs (84 to 101 atoms): 37 to 51 s each on 16 vCPUs (AMD EPYC).", "RPBE single point on a slab in our DFT code, with a search for lower electronic states, 2 runs (84 to 101 atoms): 27 to 132 s each on 16 vCPUs (AMD EPYC, Intel Xeon).", "searches for saddles and their ends with a learned potential, and not DFT (101 atoms): 27 s on one shared H100.", "rev-vdW-DF2 force constants of an adsorbate by finite differences in our DFT code, 3 runs (101 atoms): 366 to 2,103 s each on 16 vCPUs (AMD EPYC, Intel Xeon)."]}